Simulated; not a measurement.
{"formula": "Pb4ZrTi3O12", "space_group": "I4mm", "property": "lattice thermal conductivity", "of": {"temperature_K": 600}, "method": {"name": "the phonons' Boltzmann equation with three-phonon, four-phonon and isotope scattering, and wave-like tunnelling between branches, on forces from r²SCAN", "program": "The DFT code, phono3py 4.13 and FourPhonon 1.3, with our own scripts for the force constants", "known_error": "In our tests near 300 K, some in PBEsol, crystals that were too anharmonic for this method or had imaginary modes came out at 0.3 to 4 times the measured value."}, "notes": ["The conductivity is the ordered model's. Scattering by disorder is left out, so the disordered alloy's may be several times lower, above all where it mixes unlike masses.", "Wavevectors q are in the reciprocal axes of the conventional cell.", "The vibrations are calculated without spin–orbit coupling, which can shift them with such heavy atoms.", "The remaining notes are on the crystal's structure and ground state.", "The gap in r²SCAN is typically 20 to 30% too narrow, by our tests."], "caution": "Some of these results are doubtful; see the notes after them.", "values": {"conductivity_W_per_m_K": null}, "structure": {"cell": {"a": 7.869, "c": 8.669}, "sites": [["Pb", "8c", 0.241, 0.241, 0], ["Zr", "2a", 0, 0, 0.2853], ["Ti", "2a", 0, 0, 0.7703], ["Ti", "4b", 0, 0.5, 0.2744], ["O", "2a", 0, 0, 0.0594], ["O", "2a", 0, 0, 0.5675], ["O", "4b", 0, 0.5, 0.0734], ["O", "8d", 0.2482, 0, 0.8185], ["O", "8d", 0.2601, 0, 0.3261]], "relaxed_in": "r²SCAN", "starting_structure": "an ordered model of a disordered alloy, made by putting other elements into a structure from the Materials Project or the Crystallography Open Database and relaxing it with the learned potential PET-OMat"}, "ground_state": {"method": "r²SCAN", "program": "dft", "energy_above_hull_meV_per_atom": 17, "magnetic_order": "none"}, "notes_on_the_results": {"notes": ["The conductivity isn't settled, since at 600 K the calculated widths of its phonons are on average 12.5% of their frequencies, and we trust this perturbation theory only up to 8%. The fitted force constants give no imaginary phonon.", "The solution itself came to 1.49 W/(m K), as a mean over directions. That and the figures below may be far off, and count as no values. In our tests, crystals that were too anharmonic mostly came out at 0.4 to 0.9 times their measured conductivities, but CuI at 4 times. The force constants were fitted to the forces in 70 randomly displaced supercells, with Born charges found by perturbation theory with r²SCAN.", "By direction, the solution came to 1.66 W/(m K) in the plane of a and b, and 1.15 along c.", "The heat capacity is 2.91 MJ/(m³ K). In displacements as large as classical thermal motion's, the cubic forces are 20% of the harmonic ones. The strongest bonds set that figure, which says little of a loosely held atom. Over all the modes, most of which carry little heat, the phonons' widths are on average 12.5% of their frequencies. Four-phonon collisions make 33% of the scattering of those that carry the heat.", "Half of the heat is carried by phonons below 63 cm⁻¹, and nine tenths below 443, in a spectrum that reaches 854 and whose widest gap runs from 488 to 534. Half is carried by free paths of over 1.2 nm, in modes that hold 3.0% of the heat capacity. Half is carried by phonons that are faster than 2.3 km/s, and half by those that live longer than 0.98 ps. These medians follow whichever modes still carry the heat, so more scattering can raise them.", "By frequency, in steps of 100 cm⁻¹ from zero, the shares of the heat are 58, 14, 8, 7, 5, 2, 1 and 3%, with 2% above 800. By branch, counted from the lowest at each wavevector, the first 6 carry 23, 15, 8, 2, 1 and 0%, and the other 54 together 50%.", "These are the 8 modes with the largest shares of the heat on this mesh of 250 wavevectors, each with its number of equivalent wavevectors, its frequency, speed and lifetime, and their joint share: branch 1 at q = (1/5, 0, 0), ×4, 24 cm⁻¹, 2.8 km/s, 9.1 ps, 5.8%; branch 3 at q = (1/5, 0, 0), ×4, 43 cm⁻¹, 4.0 km/s, 3.4 ps, 4.4%; branch 1 at q = (1/5, 1/5, 1/5), ×8, 29 cm⁻¹, 2.9 km/s, 4.1 ps, 4.2%; branch 1 at q = (1/5, 0, 1/5), ×8, 18 cm⁻¹, 2.8 km/s, 4.2 ps, 4.2%; branch 2 at q = (1/5, 1/5, 0), ×4, 34 cm⁻¹, 2.6 km/s, 8.7 ps, 4.1%; branch 3 at q = (0, 0, 1/5), ×2, 32 cm⁻¹, 4.0 km/s, 6.4 ps, 3.6%; branch 2 at q = (1/5, 0, 0), ×4, 26 cm⁻¹, 2.4 km/s, 5.3 ps, 2.5%; branch 2 at q = (2/5, 1/5, 1/5), ×16, 46 cm⁻¹, 2.0 km/s, 2.4 ps, 2.0%. The modes nearest Γ also stand for the longer waves that the mesh misses, so their shares, and those of the lowest frequencies, depend on the mesh. The four-phonon rates are sampled at random, so the lifetime and share of a mode that is scattered mostly that way can be far off.", "It would be 27% higher without four-phonon scattering, the same with one isotope of each element, and the same by relaxation times. Tunnelling between modes gives 61% of it, or 0.90 W/(m K), which is left out of the shares of the heat above. Tunnelling isn't calculated again for any figure in grains, with one isotope or without four-phonon scattering. Our own correction for the longest sound waves, which phono3py's mesh samples poorly, gives 5% of the conductivity. In grains of 100 nm, whose walls scatter every phonon, it is 1.45 W/(m K), or 97% as much.", "At 600 K its phonons are strongly damped. Heat then also shifts their frequencies, which is left out, and can change the value by a third or more. This cell is nearly made up of copies of a smaller one, whose branches it folds together, so tunnelling's share isn't settled. In our test, on structures that a learned potential relaxed and with its forces, practically pure MgO, Si and AlN in cells of 16 to 64 atoms got 11 to 25% less conductivity than in their own cells, and up to 22% of it counted as tunnelling, against under 1%.", "A separate calculation of its harmonic spectrum, by frozen waves, found no imaginary mode at its own wavevectors."]}, "run_times": {"this_property": ["Drawing of randomly displaced supercells: 2 s on 4 vCPUs (AMD EPYC).", "r²SCAN single point, 52 runs: from 6 s (100 atoms, 2 k-points) to 31 s (100 atoms, 9 k-points) on 16 vCPUs, summing to 11 min.", "r²SCAN single point, 22 runs: from 19 s to 29 s (both of those: 60 atoms, 4 k-points) on 4 vCPUs (AMD EPYC), summing to 8.9 min.", "r²SCAN DFPT permittivity and Born charges with their ground state (20 atoms, 75 k-points, 75-point k-mesh for the density and further k-points of its own for the field's response): 24 s on 16 vCPUs (AMD EPYC).", "phono3py and FourPhonon, phonon Boltzmann transport with three-phonon scattering and randomly sampled four-phonon processes, after a fit of force constants to given forces (20 atoms, 250 three-phonon q-points): 2.4 min on 16 vCPUs (Intel Xeon).", "Together these used 4.2 vCPU-hours."]}}